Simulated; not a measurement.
{"formula": "Mn5C2", "space_group": "C2/c", "property": "magnetocrystalline anisotropy and orbital moments", "method": {"name": "r²SCAN with spin–orbit coupling, in the projected form, by second variation, summed by tetrahedra, without the spins' canting", "program": "dft", "known_error": "On 20 ferromagnetic metals in our tests, given their measured structures and orders, it had the measured easy direction for 16 and the anisotropy constant within a factor of two for 10, but another order can reverse its sign. r²SCAN has no unique form for spins that can tilt. On 60 random magnets with small cells, in the DFT code but with smearing, older PAW data and coarser k-meshes, the spin–orbit part in its multicollinear form, which we trust less, differed from the projected form's by a median of 21%, and had the other sign for 6."}, "notes": ["The anisotropy field is 2K/M, the magnetic hardness is √(K/μ₀M²), and the bound on the energy product is for a coercivity as large as that field.", "The anisotropy is for 0 K, and includes the dipolar energy. We haven't tested the orbital moments against measurements.", "The remaining notes are on the crystal's structure and ground state.", "r²SCAN can give a metal moments that are too large, or that the real one lacks, and can choose the wrong order.", "r²SCAN's large moments on Mn made several metals' volumes over 5% too large in our tests."], "caution": "The crystal's structure or ground state is in some doubt; see the notes after the results.", "values": {"anisotropy_constant_MJ_per_m3": 0.094, "anisotropy_energy_meV_per_magnetic_atom": 0.0085, "easy_axis": "[−0.02 0 1]", "hard_axis": "[1 0 0.40]", "direction_is_clear_of_the_k_point_error": true, "anisotropy_field_T": 1.2, "magnetic_hardness_parameter": 1.69, "bound_on_the_energy_product_kJ_per_m3": 8, "spin_magnetisation_T": 0.2, "orbital_moments_μB": {"spins along [−0.02 0 1]": {"Mn1": 0.004, "Mn2": 0.007, "Mn3": 0.008}, "spins along b": {"Mn1": 0.004, "Mn2": 0.01, "Mn3": 0.009}}}, "structure": {"cell": {"a": 11.878, "b": 4.714, "c": 5.213, "beta": 97.23}, "sites": [["Mn", "4e", 0, 0.0834, 0.25], ["Mn", "8f", 0.1017, 0.4117, 0.9188], ["Mn", "8f", 0.2082, 0.0835, 0.3123], ["C", "8f", 0.104, 0.186, 0.5817]], "relaxed_in": "r²SCAN", "starting_structure": "a measured one from the Crystallography Open Database"}, "ground_state": {"method": "r²SCAN", "program": "dft", "energy_above_hull_meV_per_atom": 78, "magnetic_order": "ferrimagnetic"}, "notes_on_the_results": {"notes": ["In the calculated order, spins are parallel out to 2.61 Å, and opposed in all of the Mn2–Mn3 pairs at 2.63 Å and in none of the Mn3–Mn3 pairs at 2.67 Å. An element's sites are numbered as they come in the structure. The real crystal's pattern can be another.", "Spin–orbit coupling is added to the collinear state by second variation. In r²SCAN the spin moments within atomic spheres are Mn1 1.88, Mn2 −3.02, Mn3 2.74, C −0.09 μB.", "The easiest direction is [−0.02 0 1]. Spins along b cost 0.0085 meV per magnetic atom more, and along [1 0 0.40], the hardest, 0.0554. The barrier between the first two is K = 0.094 MJ/m³, to within about 0.007 from the k-points and how they are summed.", "In meV per magnetic atom, the energy along b less that along [−0.02 0 1] is made of −0.059 from spin–orbit coupling in second variation with smearing, −0.001 from removing the smearing and +0.069 from the dipolar fields between the atoms (without a sample's shape). Half the change in each element's spin–orbit energy is Mn −0.059, C +0.000. That splits what two elements cause together equally between them, and would add up to the first part if second order were exact.", "Orbital moments are means over a site's atoms, projected on orthogonalised (Löwdin) atomic orbitals, in second variation, and positive where parallel to the atom's spin.", "The dipolar part is summed over the spin density of the run without spin–orbit coupling. It leaves out each atom's field on itself, taking an atom to be all the points that lie nearest to it. With touching spheres as the atoms, it would be +0.066 meV per magnetic atom, in place of +0.069.", "In its projected form, r²SCAN sees the spin density only along the direction that is being tested, so a tilt of the spins away from that direction has no exchange field. Symmetry lets the spins cant when they lie along some of these directions. The projected form leaves out the energy of that canting, which can exceed the whole anisotropy, and reverse its sign.", "The finest k-mesh has 2,304 points. The directions' energies are summed on it by tetrahedra, which have no smearing but converge more slowly with the k-mesh. The density, the spin and orbital moments and the elements' shares have a Gaussian smearing of 0.1 eV. The PAW data and the cutoff, of 528 eV, are the defaults of the DFT code.", "The remaining notes are on the crystal's structure and ground state.", "Its volume ends 7% larger than in the measured structure from which it began, which is beyond the usual error."]}, "run_times": {"this_property": ["r²SCAN single point (14 atoms, 288 k-points, spin-polarised): 24 s on 8 vCPUs (Intel Xeon).", "NumPy and SciPy, dipolar sum over the spin density: 5 s on 8 vCPUs (Intel Xeon).", "r²SCAN single point with force-theorem magnetic anisotropy, continued from the converged state (14 atoms, 288 k-points, 2,304-point k-mesh for the non-self-consistent bands, spin-polarised): 4.6 min on 8 vCPUs (Intel Xeon).", "Together these used 40 vCPU-minutes."]}}